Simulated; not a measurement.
{"material": "amorphous Y₀.₇Lu₀.₃O₁.₅ on GaN", "family": "amorphous insulators on GaN and silicon carbide", "design": {"channel": "GaN", "host": "Y", "guest": "Lu", "share": 0.3, "nitrogen": 0}, "what": "one periodic stack of partly crystallised Y₀.₇Lu₀.₃O₁.₅ and GaN(0001), with two interfaces", "formula": "Ga120Lu12Y28H18N120O69", "method": "Quenched from the melt with the learned potential PET-MAD, and partly relaxed in r²SCAN with the channel's inner planes held. The barriers use this stack's line-up, HSE06 edges for the channel, and dielectric-dependent PBE0 edges for the vibrating glass. The channel is two mirrored halves, whose backs are capped with hydrogen and face each other across a gap.", "check_against_measurements": {"summary": "Barriers for holes were compared with 18 photoemission values from three groups, mostly of simple oxides on GaN. A change of insulator within one group's values was 0.63 eV off, against 1.03 eV for predicting no change, but among the metal oxides alone it was hardly better than predicting no change. Barriers for electrons failed the same check (1.6 eV off, no better than no change), and oxynitrides, the interface's own dipole and the other properties are unchecked.", "properties": {"barrier for holes": {"bar": "missed, with an error in a change of 0.63 eV, where 0.5 was allowed and predicting no change gives 1.03", "least_change_taken_as_resolved": "0.65 eV"}}, "failed": {"barrier for electrons": "an error in a change of 1.63 eV, against a bar of 0.50 and 1.60 for predicting no change"}}, "known_limit": "Against 12 measured cases on GaN and SiC, ten of this method's conduction edges were within about 0.8 eV, as often high as low. MgO's was about 3 eV too low, and that of an oxide of Al and Ti 1.5 eV too high. So a change in the barrier for electrons between insulators was no better than predicting none.", "caveats": ["By our own rule, a cell is partly crystallised if its cations' strongest Bragg peak is over half a perfect crystal's. Glassy ones have 0.15 to 0.4 of it, and some lie between.", "The hybrid's gaps of these glasses can miss those of real films by about 2 eV either way. Silica's is 9.9 eV against a measured 8.9 (Afanas'ev and Stesmans, 2000), and MgO's barriers on GaN are 2.3 eV for holes and 0.1 for electrons, against a measured 1.2 and 2.8 (Supardan and colleagues, 2019)."], "quench_ps": 13.8, "partly_crystallised": true, "strongest_bragg_peak_of_the_cations": 0.541, "barriers_ev": {"electrons": 1.609, "holes": 0.847}, "r2scan_gap_at_one_k_point_ev": 2.234, "largest_force_left_ev_angstrom": 0.05, "structure_from_learned_potential": {"lattice_angstrom": [[9.567, 5.524, 0.0], [-9.567, 5.524, 0.0], [0.0, 0.0, 45.318]], "sites_fractional": [["Ga", 0.0017, 0.5005, 0.6206], ["Ga", 0.1721, 0.8354, 0.6214], ["Ga", 0.9982, 0.9975, 0.6196], ["Ga", 0.1653, 0.3323, 0.6106], ["Ga", 0.3322, 0.6669, 0.6202], ["Ga", 0.3344, 0.1636, 0.6197], ["Ga", 0.4996, 0.4993, 0.6186], ["Ga", 0.667, 0.8325, 0.6191], ["Ga", 0.4996, 0.9974, 0.6201], ["Ga", 0.6661, 0.3331, 0.6104], ["Ga", 0.8361, 0.6696, 0.619], ["Ga", 0.8337, 0.1645, 0.6192], ["N", 0.1657, 0.666, 0.6055], ["N", 0.336, 0.0004, 0.6048], ["N", 0.1676, 0.1654, 0.6051], ["N", 0.3329, 0.5002, 0.6044], ["N", 0.4993, 0.8314, 0.6051], ["N", 0.4983, 0.3319, 0.604], ["N", 0.6665, 0.6653, 0.6047], ["N", 0.833, 0.9991, 0.6045], ["N", 0.6668, 0.1655, 0.6047], ["N", 0.8351, 0.5003, 0.605], ["N", 0.0043, 0.8347, 0.605], ["N", 0.9984, 0.3328, 0.6042], ["Ga", 0.167, 0.6675, 0.5626], ["Ga", 0.3334, 0.9991, 0.5622], ["Ga", 0.1665, 0.1641, 0.5611], ["Ga", 0.3351, 0.5025, 0.5609], ["Ga", 0.5, 0.8331, 0.5622], ["Ga", 0.4977, 0.333, 0.5607], ["Ga", 0.6673, 0.6672, 0.5619], ["Ga", 0.8333, 0.9993, 0.5618], ["Ga", 0.666, 0.1639, 0.561], ["Ga", 0.8359, 0.5025, 0.5611], ["Ga", 0.0015, 0.8337, 0.5623], ["Ga", 0.9978, 0.3335, 0.5609], ["N", 0.0, 0.5, 0.5477], ["N", 0.1667, 0.8333, 0.5477], ["N", 0.0, 0.0, 0.5477], ["N", 0.1667, 0.3333, 0.5477], ["N", 0.3333, 0.6667, 0.5477], ["N", 0.3333, 0.1667, 0.5477], ["N", 0.5, 0.5, 0.5477], ["N", 0.6667, 0.8333, 0.5477], ["N", 0.5, 0.0, 0.5477], ["N", 0.6667, 0.3333, 0.5477], ["N", 0.8333, 0.6667, 0.5477], ["N", 0.8333, 0.1667, 0.5477], ["Ga", 0.0, 0.5, 0.5045], ["Ga", 0.1667, 0.8333, 0.5045], ["Ga", 0.0, 0.0, 0.5045], ["Ga", 0.1667, 0.3333, 0.5045], ["Ga", 0.3333, 0.6667, 0.5045], ["Ga", 0.3333, 0.1667, 0.5045], ["Ga", 0.5, 0.5, 0.5045], ["Ga", 0.6667, 0.8333, 0.5045], ["Ga", 0.5, 0.0, 0.5045], ["Ga", 0.6667, 0.3333, 0.5045], ["Ga", 0.8333, 0.6667, 0.5045], ["Ga", 0.8333, 0.1667, 0.5045], ["N", 0.1667, 0.6667, 0.4904], ["N", 0.3333, 1.0, 0.4904], ["N", 0.1667, 0.1667, 0.4904], ["N", 0.3333, 0.5, 0.4904], ["N", 0.5, 0.8333, 0.4904], ["N", 0.5, 0.3333, 0.4904], ["N", 0.6667, 0.6667, 0.4904], ["N", 0.8333, 1.0, 0.4904], ["N", 0.6667, 0.1667, 0.4904], ["N", 0.8333, 0.5, 0.4904], ["N", 0.0, 0.8333, 0.4904], ["N", 1.0, 0.3333, 0.4904], ["Ga", 0.1667, 0.6667, 0.4472], ["Ga", 0.3333, 1.0, 0.4472], ["Ga", 0.1667, 0.1667, 0.4472], ["Ga", 0.3333, 0.5, 0.4472], ["Ga", 0.5, 0.8333, 0.4472], ["Ga", 0.5, 0.3333, 0.4472], ["Ga", 0.6667, 0.6667, 0.4472], ["Ga", 0.8333, 1.0, 0.4472], ["Ga", 0.6667, 0.1667, 0.4472], ["Ga", 0.8333, 0.5, 0.4472], ["Ga", 0.0, 0.8333, 0.4472], ["Ga", 1.0, 0.3333, 0.4472], ["N", 0.0, 0.5, 0.4331], ["N", 0.1667, 0.8333, 0.4331], ["N", 0.0, 0.0, 0.4331], ["N", 0.1667, 0.3333, 0.4331], ["N", 0.3333, 0.6667, 0.4331], ["N", 0.3333, 0.1667, 0.4331], ["N", 0.5, 0.5, 0.4331], ["N", 0.6667, 0.8333, 0.4331], ["N", 0.5, 0.0, 0.4331], ["N", 0.6667, 0.3333, 0.4331], ["N", 0.8333, 0.6667, 0.4331], ["N", 0.8333, 0.1667, 0.4331], ["Ga", 0.0, 0.5, 0.3899], ["Ga", 0.1667, 0.8333, 0.3899], ["Ga", 0.0, 0.0, 0.3899], ["Ga", 0.1667, 0.3333, 0.3899], ["Ga", 0.3333, 0.6667, 0.3899], ["Ga", 0.3333, 0.1667, 0.3899], ["Ga", 0.5, 0.5, 0.3899], ["Ga", 0.6667, 0.8333, 0.3899], ["Ga", 0.5, 0.0, 0.3899], ["Ga", 0.6667, 0.3333, 0.3899], ["Ga", 0.8333, 0.6667, 0.3899], ["Ga", 0.8333, 0.1667, 0.3899], ["N", 0.1667, 0.6667, 0.3758], ["N", 0.3333, 1.0, 0.3758], ["N", 0.1667, 0.1667, 0.3758], ["N", 0.3333, 0.5, 0.3758], ["N", 0.5, 0.8333, 0.3758], ["N", 0.5, 0.3333, 0.3758], ["N", 0.6667, 0.6667, 0.3758], ["N", 0.8333, 1.0, 0.3758], ["N", 0.6667, 0.1667, 0.3758], ["N", 0.8333, 0.5, 0.3758], ["N", 0.0, 0.8333, 0.3758], ["N", 1.0, 0.3333, 0.3758], ["H", 0.3333, 1.0, 0.3533], ["H", 0.1667, 0.1667, 0.3533], ["H", 0.3333, 0.5, 0.3533], ["H", 0.5, 0.8333, 0.3533], ["H", 0.6667, 0.6667, 0.3533], ["H", 0.6667, 0.1667, 0.3533], ["H", 0.8333, 0.5, 0.3533], ["H", 0.0, 0.8333, 0.3533], ["H", 1.0, 0.3333, 0.3533], ["Ga", 0.0023, 0.5094, 0.9962], ["Ga", 0.1629, 0.8365, 0.0044], ["Ga", 0.0145, 0.0143, 0.0009], ["Ga", 0.1692, 0.3497, 0.9987], ["Ga", 0.3418, 0.6812, 0.9995], ["Ga", 0.3432, 0.171, 0.9997], ["Ga", 0.4974, 0.5044, 0.9991], ["Ga", 0.6747, 0.8395, 0.0014], ["Ga", 0.5122, 0.0067, 0.0035], ["Ga", 0.6735, 0.3408, 0.0025], ["Ga", 0.8321, 0.6713, 0.0003], ["Ga", 0.8379, 0.1713, 0.9989], ["N", 0.1693, 0.6698, 0.0138], ["N", 0.3384, 0.0033, 0.0147], ["N", 0.1809, 0.185, 0.0137], ["N", 0.3355, 0.5107, 0.0135], ["N", 0.5079, 0.8386, 0.0156], ["N", 0.5039, 0.3402, 0.0141], ["N", 0.665, 0.6673, 0.0144], ["N", 0.8422, 0.009, 0.0142], ["N", 0.6761, 0.175, 0.0155], ["N", 0.8413, 0.5095, 0.0143], ["N", 0.9965, 0.8396, 0.0155], ["N", 0.0009, 0.3418, 0.0125], ["Ga", 0.1666, 0.6653, 0.057], ["Ga", 0.3343, 0.0011, 0.0579], ["Ga", 0.1691, 0.1699, 0.057], ["Ga", 0.3336, 0.5011, 0.0568], ["Ga", 0.5006, 0.8329, 0.058], ["Ga", 0.5002, 0.3344, 0.0572], ["Ga", 0.6662, 0.6662, 0.0573], ["Ga", 0.8346, 0.0016, 0.0572], ["Ga", 0.6689, 0.1681, 0.058], ["Ga", 0.8357, 0.5018, 0.0572], ["Ga", 0.9983, 0.8339, 0.058], ["Ga", 0.0, 0.3347, 0.0563], ["N", 0.0, 0.5, 0.0714], ["N", 0.1667, 0.8333, 0.0714], ["N", 0.0, 0.0, 0.0714], ["N", 0.1667, 0.3333, 0.0714], ["N", 0.3333, 0.6667, 0.0714], ["N", 0.3333, 0.1667, 0.0714], ["N", 0.5, 0.5, 0.0714], ["N", 0.6667, 0.8333, 0.0714], ["N", 0.5, 0.0, 0.0714], ["N", 0.6667, 0.3333, 0.0714], ["N", 0.8333, 0.6667, 0.0714], ["N", 0.8333, 0.1667, 0.0714], ["Ga", 0.0, 0.5, 0.1146], ["Ga", 0.1667, 0.8333, 0.1146], ["Ga", 0.0, 0.0, 0.1146], ["Ga", 0.1667, 0.3333, 0.1146], ["Ga", 0.3333, 0.6667, 0.1146], ["Ga", 0.3333, 0.1667, 0.1146], ["Ga", 0.5, 0.5, 0.1146], ["Ga", 0.6667, 0.8333, 0.1146], ["Ga", 0.5, 0.0, 0.1146], ["Ga", 0.6667, 0.3333, 0.1146], ["Ga", 0.8333, 0.6667, 0.1146], ["Ga", 0.8333, 0.1667, 0.1146], ["N", 0.1667, 0.6667, 0.1287], ["N", 0.3333, 1.0, 0.1287], ["N", 0.1667, 0.1667, 0.1287], ["N", 0.3333, 0.5, 0.1287], ["N", 0.5, 0.8333, 0.1287], ["N", 0.5, 0.3333, 0.1287], ["N", 0.6667, 0.6667, 0.1287], ["N", 0.8333, 1.0, 0.1287], ["N", 0.6667, 0.1667, 0.1287], ["N", 0.8333, 0.5, 0.1287], ["N", 0.0, 0.8333, 0.1287], ["N", 1.0, 0.3333, 0.1287], ["Ga", 0.1667, 0.6667, 0.1719], ["Ga", 0.3333, 1.0, 0.1719], ["Ga", 0.1667, 0.1667, 0.1719], ["Ga", 0.3333, 0.5, 0.1719], ["Ga", 0.5, 0.8333, 0.1719], ["Ga", 0.5, 0.3333, 0.1719], ["Ga", 0.6667, 0.6667, 0.1719], ["Ga", 0.8333, 1.0, 0.1719], ["Ga", 0.6667, 0.1667, 0.1719], ["Ga", 0.8333, 0.5, 0.1719], ["Ga", 0.0, 0.8333, 0.1719], ["Ga", 1.0, 0.3333, 0.1719], ["N", 0.0, 0.5, 0.1861], ["N", 0.1667, 0.8333, 0.1861], ["N", 0.0, 0.0, 0.1861], ["N", 0.1667, 0.3333, 0.1861], ["N", 0.3333, 0.6667, 0.1861], ["N", 0.3333, 0.1667, 0.1861], ["N", 0.5, 0.5, 0.1861], ["N", 0.6667, 0.8333, 0.1861], ["N", 0.5, 0.0, 0.1861], ["N", 0.6667, 0.3333, 0.1861], ["N", 0.8333, 0.6667, 0.1861], ["N", 0.8333, 0.1667, 0.1861], ["Ga", 0.0, 0.5, 0.2292], ["Ga", 0.1667, 0.8333, 0.2292], ["Ga", 0.0, 0.0, 0.2292], ["Ga", 0.1667, 0.3333, 0.2292], ["Ga", 0.3333, 0.6667, 0.2292], ["Ga", 0.3333, 0.1667, 0.2292], ["Ga", 0.5, 0.5, 0.2292], ["Ga", 0.6667, 0.8333, 0.2292], ["Ga", 0.5, 0.0, 0.2292], ["Ga", 0.6667, 0.3333, 0.2292], ["Ga", 0.8333, 0.6667, 0.2292], ["Ga", 0.8333, 0.1667, 0.2292], ["N", 0.1667, 0.6667, 0.2434], ["N", 0.3333, 1.0, 0.2434], ["N", 0.1667, 0.1667, 0.2434], ["N", 0.3333, 0.5, 0.2434], ["N", 0.5, 0.8333, 0.2434], ["N", 0.5, 0.3333, 0.2434], ["N", 0.6667, 0.6667, 0.2434], ["N", 0.8333, 1.0, 0.2434], ["N", 0.6667, 0.1667, 0.2434], ["N", 0.8333, 0.5, 0.2434], ["N", 0.0, 0.8333, 0.2434], ["N", 1.0, 0.3333, 0.2434], ["H", 0.3333, 1.0, 0.2659], ["H", 0.1667, 0.1667, 0.2659], ["H", 0.3333, 0.5, 0.2659], ["H", 0.5, 0.8333, 0.2659], ["H", 0.6667, 0.6667, 0.2659], ["H", 0.6667, 0.1667, 0.2659], ["H", 0.8333, 0.5, 0.2659], ["H", 0.0, 0.8333, 0.2659], ["H", 1.0, 0.3333, 0.2659], ["O", 0.6652, 0.3628, 0.9002], ["O", 0.817, 0.6562, 0.9593], ["Y", 0.8261, 0.3175, 0.6902], ["O", 0.2059, 0.7786, 0.9126], ["Y", 0.5949, 0.8166, 0.8108], ["O", 0.7724, 0.9718, 0.8414], ["O", 0.6819, 0.3458, 0.9625], ["O", 0.2319, 0.4368, 0.7676], ["O", 0.7637, 0.9695, 0.7799], ["O", 0.4847, 0.8939, 0.7815], ["O", 0.6923, 0.896, 0.9014], ["Y", 0.0528, 0.7802, 0.814], ["O", 0.2979, 0.0352, 0.8528], ["O", 0.0509, 0.1749, 0.9087], ["Y", 0.1566, 0.5014, 0.8516], ["Y", 0.4804, 0.2238, 0.8723], ["O", 0.6659, 0.834, 0.7152], ["Y", 0.8261, 0.3919, 0.8656], ["O", 0.4898, 0.4861, 0.6583], ["Y", 0.9295, 0.1358, 0.8111], ["O", 0.3298, 0.6558, 0.6603], ["O", 0.1408, 0.827, 0.7262], ["Lu", 0.4328, 0.56, 0.7503], ["O", 0.8341, 0.7031, 0.7168], ["O", 0.4828, 0.3675, 0.8368], ["O", 0.9949, 0.4786, 0.6602], ["Lu", 0.6447, 0.5244, 0.8056], ["O", 0.7563, 0.4815, 0.7672], ["O", 0.9598, 0.8752, 0.9055], ["Lu", 0.2043, 0.5959, 0.9291], ["O", 0.3356, 0.1715, 0.7243], ["Lu", 0.8928, 0.4298, 0.7937], ["Y", 0.1248, 0.0845, 0.8701], ["Lu", 0.8426, 0.0147, 0.6871], ["O", 0.4691, 0.9608, 0.7226], ["O", 0.0378, 0.4762, 0.8936], ["Y", 0.4595, 0.0499, 0.809], ["Y", 0.9992, 0.7301, 0.9323], ["O", 0.9894, 0.8998, 0.8433], ["Y", 0.6614, 0.0354, 0.8708], ["O", 0.3483, 0.6083, 0.8947], ["Y", 0.8756, 0.9853, 0.9345], ["O", 0.0686, 0.627, 0.7804], ["O", 0.6309, 0.6207, 0.9008], ["Y", 0.6421, 0.4847, 0.9358], ["O", 0.5337, 0.0131, 0.9633], ["O", 0.3409, 0.285, 0.8945], ["O", 0.8425, 0.6738, 0.659], ["Lu", 0.1639, 0.5438, 0.6918], ["O", 0.5094, 0.9982, 0.6602], ["O", 0.6381, 0.2017, 0.8449], ["O", 0.1905, 0.8508, 0.6613], ["Y", 0.4585, 0.5126, 0.8673], ["Y", 0.1493, 0.0137, 0.7531], ["Lu", 0.9836, 0.311, 0.9253], ["O", 0.9519, 0.3534, 0.8324], ["O", 0.5093, 0.4813, 0.7176], ["Y", 0.7929, 0.8064, 0.8694], ["O", 0.4831, 0.8999, 0.8418], ["O", 0.4739, 0.4969, 0.9575], ["O", 0.8321, 0.5369, 0.8282], ["Y", 0.3391, 0.3259, 0.6895], ["O", 0.1434, 0.8444, 0.9646], ["O", 0.0113, 0.5263, 0.9545], ["Y", 0.0214, 0.8441, 0.6856], ["O", 0.167, 0.3844, 0.9564], ["Y", 0.6616, 0.1859, 0.9344], ["O", 0.6691, 0.8306, 0.6597], ["Y", 0.2935, 0.7989, 0.7542], ["O", 0.3435, 0.1736, 0.6596], ["O", 0.9571, 0.8113, 0.7734], ["O", 0.1238, 0.232, 0.8403], ["Y", 0.3075, 0.8549, 0.8701], ["Lu", 0.946, 0.6356, 0.7436], ["Y", 0.6632, 0.6447, 0.6855], ["O", 0.8271, 0.1561, 0.7185], ["O", 0.1527, 0.6925, 0.8439], ["Lu", 0.5587, 0.3267, 0.7445], ["O", 0.3638, 0.7187, 0.9587], ["Lu", 0.4235, 0.0816, 0.6911], ["O", 0.1631, 0.3557, 0.6997], ["Y", 0.489, 0.8243, 0.6887], ["O", 0.983, 0.4753, 0.7217], ["O", 0.5842, 0.1827, 0.773], ["Y", 0.2435, 0.2498, 0.9385], ["Y", 0.3417, 0.9556, 0.9434], ["O", 0.3394, 0.6662, 0.7235], ["O", 0.4647, 0.3971, 0.7764], ["O", 0.6959, 0.8395, 0.9615], ["Y", 0.0448, 0.2747, 0.7435], ["O", 0.6165, 0.2723, 0.7018], ["O", 0.6358, 0.667, 0.8384], ["Y", 0.2826, 0.3352, 0.8041], ["O", 0.4802, 0.0416, 0.9017], ["O", 0.8387, 0.1677, 0.9571], ["Lu", 0.6646, 0.062, 0.7529], ["O", 0.3411, 0.5297, 0.8297], ["O", 0.2522, 0.9433, 0.7872], ["Lu", 0.8001, 0.835, 0.7508], ["O", 0.9944, 0.9988, 0.6598], ["O", 0.8337, 0.1672, 0.659], ["O", 0.8849, 0.2495, 0.7757], ["O", 0.8041, 0.2148, 0.8976], ["O", 0.0969, 0.1556, 0.7785], ["O", 0.983, 0.0012, 0.7218], ["Y", 0.5371, 0.7195, 0.9299], ["O", 0.0561, 0.0575, 0.9618], ["O", 0.6156, 0.68, 0.7768], ["O", 0.3608, 0.1587, 0.9583]]}, "structure_after_r2scan": {"lattice_angstrom": [[9.567, 5.524, 0.0], [-9.567, 5.524, 0.0], [0.0, 0.0, 45.318]], "sites_fractional": [["Ga", 0.9992, 0.4979, 0.6211], ["Ga", 0.1715, 0.8349, 0.6221], ["Ga", 0.9966, 0.9949, 0.6201], ["Ga", 0.1649, 0.331, 0.6113], ["Ga", 0.3293, 0.6634, 0.6204], ["Ga", 0.3336, 0.1613, 0.6195], ["Ga", 0.4974, 0.4964, 0.6188], ["Ga", 0.6646, 0.8292, 0.6194], ["Ga", 0.4986, 0.9944, 0.6205], ["Ga", 0.6651, 0.3315, 0.611], ["Ga", 0.8342, 0.6672, 0.619], ["Ga", 0.8332, 0.1619, 0.6194], ["N", 0.1636, 0.6645, 0.6059], ["N", 0.3355, 0.9981, 0.6048], ["N", 0.1658, 0.1632, 0.6052], ["N", 0.3319, 0.4987, 0.6042], ["N", 0.4973, 0.8284, 0.6052], ["N", 0.4975, 0.3301, 0.6039], ["N", 0.6647, 0.6626, 0.6047], ["N", 0.8316, 0.9962, 0.6046], ["N", 0.666, 0.1636, 0.6051], ["N", 0.834, 0.4986, 0.6048], ["N", 0.0034, 0.8327, 0.6052], ["N", 0.9976, 0.331, 0.6044], ["Ga", 0.1666, 0.6675, 0.563], ["Ga", 0.3333, 0.9986, 0.5624], ["Ga", 0.1661, 0.1639, 0.5615], ["Ga", 0.3348, 0.5023, 0.5611], ["Ga", 0.4998, 0.8327, 0.5625], ["Ga", 0.498, 0.333, 0.5609], ["Ga", 0.667, 0.667, 0.5621], ["Ga", 0.8331, 0.9988, 0.5621], ["Ga", 0.6659, 0.1637, 0.5614], ["Ga", 0.8356, 0.5023, 0.5614], ["Ga", 0.0016, 0.8335, 0.5626], ["Ga", 0.9979, 0.3334, 0.5613], ["N", 0.0, 0.5, 0.5477], ["N", 0.1667, 0.8333, 0.5477], ["N", 0.0, 0.0, 0.5477], ["N", 0.1667, 0.3333, 0.5477], ["N", 0.3333, 0.6667, 0.5477], ["N", 0.3333, 0.1667, 0.5477], ["N", 0.5, 0.5, 0.5477], ["N", 0.6667, 0.8333, 0.5477], ["N", 0.5, 0.0, 0.5477], ["N", 0.6667, 0.3333, 0.5477], ["N", 0.8333, 0.6667, 0.5477], ["N", 0.8333, 0.1667, 0.5477], ["Ga", 0.0, 0.5, 0.5045], ["Ga", 0.1667, 0.8333, 0.5045], ["Ga", 0.0, 0.0, 0.5045], ["Ga", 0.1667, 0.3333, 0.5045], ["Ga", 0.3333, 0.6667, 0.5045], ["Ga", 0.3333, 0.1667, 0.5045], ["Ga", 0.5, 0.5, 0.5045], ["Ga", 0.6667, 0.8333, 0.5045], ["Ga", 0.5, 0.0, 0.5045], ["Ga", 0.6667, 0.3333, 0.5045], ["Ga", 0.8333, 0.6667, 0.5045], ["Ga", 0.8333, 0.1667, 0.5045], ["N", 0.1667, 0.6667, 0.4904], ["N", 0.3333, 1.0, 0.4904], ["N", 0.1667, 0.1667, 0.4904], ["N", 0.3333, 0.5, 0.4904], ["N", 0.5, 0.8333, 0.4904], ["N", 0.5, 0.3333, 0.4904], ["N", 0.6667, 0.6667, 0.4904], ["N", 0.8333, 1.0, 0.4904], ["N", 0.6667, 0.1667, 0.4904], ["N", 0.8333, 0.5, 0.4904], ["N", 0.0, 0.8333, 0.4904], ["N", 1.0, 0.3333, 0.4904], ["Ga", 0.1667, 0.6667, 0.4472], ["Ga", 0.3333, 1.0, 0.4472], ["Ga", 0.1667, 0.1667, 0.4472], ["Ga", 0.3333, 0.5, 0.4472], ["Ga", 0.5, 0.8333, 0.4472], ["Ga", 0.5, 0.3333, 0.4472], ["Ga", 0.6667, 0.6667, 0.4472], ["Ga", 0.8333, 1.0, 0.4472], ["Ga", 0.6667, 0.1667, 0.4472], ["Ga", 0.8333, 0.5, 0.4472], ["Ga", 0.0, 0.8333, 0.4472], ["Ga", 1.0, 0.3333, 0.4472], ["N", 0.0, 0.5, 0.4331], ["N", 0.1667, 0.8333, 0.4331], ["N", 0.0, 0.0, 0.4331], ["N", 0.1667, 0.3333, 0.4331], ["N", 0.3333, 0.6667, 0.4331], ["N", 0.3333, 0.1667, 0.4331], ["N", 0.5, 0.5, 0.4331], ["N", 0.6667, 0.8333, 0.4331], ["N", 0.5, 0.0, 0.4331], ["N", 0.6667, 0.3333, 0.4331], ["N", 0.8333, 0.6667, 0.4331], ["N", 0.8333, 0.1667, 0.4331], ["Ga", 0.0, 0.5, 0.3899], ["Ga", 0.1667, 0.8333, 0.3899], ["Ga", 0.0, 0.0, 0.3899], ["Ga", 0.1667, 0.3333, 0.3899], ["Ga", 0.3333, 0.6667, 0.3899], ["Ga", 0.3333, 0.1667, 0.3899], ["Ga", 0.5, 0.5, 0.3899], ["Ga", 0.6667, 0.8333, 0.3899], ["Ga", 0.5, 0.0, 0.3899], ["Ga", 0.6667, 0.3333, 0.3899], ["Ga", 0.8333, 0.6667, 0.3899], ["Ga", 0.8333, 0.1667, 0.3899], ["N", 0.1667, 0.6667, 0.3758], ["N", 0.3333, 1.0, 0.3758], ["N", 0.1667, 0.1667, 0.3758], ["N", 0.3333, 0.5, 0.3758], ["N", 0.5, 0.8333, 0.3758], ["N", 0.5, 0.3333, 0.3758], ["N", 0.6667, 0.6667, 0.3758], ["N", 0.8333, 1.0, 0.3758], ["N", 0.6667, 0.1667, 0.3758], ["N", 0.8333, 0.5, 0.3758], ["N", 0.0, 0.8333, 0.3758], ["N", 1.0, 0.3333, 0.3758], ["H", 0.3333, 1.0, 0.3533], ["H", 0.1667, 0.1667, 0.3533], ["H", 0.3333, 0.5, 0.3533], ["H", 0.5, 0.8333, 0.3533], ["H", 0.6667, 0.6667, 0.3533], ["H", 0.6667, 0.1667, 0.3533], ["H", 0.8333, 0.5, 0.3533], ["H", 0.0, 0.8333, 0.3533], ["H", 1.0, 0.3333, 0.3533], ["Ga", 0.9986, 0.5042, 0.9965], ["Ga", 0.158, 0.8316, 0.004], ["Ga", 0.01, 0.0093, 0.0009], ["Ga", 0.1655, 0.3448, 0.9983], ["Ga", 0.3379, 0.6767, 0.9996], ["Ga", 0.3404, 0.1663, 0.9994], ["Ga", 0.494, 0.5005, 0.9993], ["Ga", 0.6706, 0.8349, 0.0014], ["Ga", 0.5077, 0.0021, 0.0035], ["Ga", 0.6706, 0.3366, 0.0024], ["Ga", 0.8279, 0.6662, 0.0001], ["Ga", 0.8335, 0.1665, 0.9989], ["N", 0.1662, 0.6663, 0.0139], ["N", 0.334, 0.9985, 0.0147], ["N", 0.178, 0.1806, 0.0133], ["N", 0.3317, 0.5063, 0.0135], ["N", 0.5045, 0.8345, 0.0157], ["N", 0.501, 0.3363, 0.014], ["N", 0.662, 0.6633, 0.0146], ["N", 0.8385, 0.0046, 0.0142], ["N", 0.6722, 0.1705, 0.0155], ["N", 0.838, 0.5053, 0.0144], ["N", 0.9926, 0.8351, 0.0154], ["N", 0.9977, 0.3371, 0.0126], ["Ga", 0.1663, 0.6651, 0.057], ["Ga", 0.3336, 0.0004, 0.0577], ["Ga", 0.169, 0.1697, 0.0567], ["Ga", 0.333, 0.5006, 0.0567], ["Ga", 0.5003, 0.8325, 0.058], ["Ga", 0.4997, 0.334, 0.057], ["Ga", 0.666, 0.6657, 0.0573], ["Ga", 0.8341, 0.001, 0.0571], ["Ga", 0.6684, 0.1675, 0.058], ["Ga", 0.8353, 0.5014, 0.0571], ["Ga", 0.9977, 0.8333, 0.0579], ["Ga", 0.9996, 0.3341, 0.0562], ["N", 0.0, 0.5, 0.0714], ["N", 0.1667, 0.8333, 0.0714], ["N", 0.0, 0.0, 0.0714], ["N", 0.1667, 0.3333, 0.0714], ["N", 0.3333, 0.6667, 0.0714], ["N", 0.3333, 0.1667, 0.0714], ["N", 0.5, 0.5, 0.0714], ["N", 0.6667, 0.8333, 0.0714], ["N", 0.5, 0.0, 0.0714], ["N", 0.6667, 0.3333, 0.0714], ["N", 0.8333, 0.6667, 0.0714], ["N", 0.8333, 0.1667, 0.0714], ["Ga", 0.0, 0.5, 0.1146], ["Ga", 0.1667, 0.8333, 0.1146], ["Ga", 0.0, 0.0, 0.1146], ["Ga", 0.1667, 0.3333, 0.1146], ["Ga", 0.3333, 0.6667, 0.1146], ["Ga", 0.3333, 0.1667, 0.1146], ["Ga", 0.5, 0.5, 0.1146], ["Ga", 0.6667, 0.8333, 0.1146], ["Ga", 0.5, 0.0, 0.1146], ["Ga", 0.6667, 0.3333, 0.1146], ["Ga", 0.8333, 0.6667, 0.1146], ["Ga", 0.8333, 0.1667, 0.1146], ["N", 0.1667, 0.6667, 0.1287], ["N", 0.3333, 1.0, 0.1287], ["N", 0.1667, 0.1667, 0.1287], ["N", 0.3333, 0.5, 0.1287], ["N", 0.5, 0.8333, 0.1287], ["N", 0.5, 0.3333, 0.1287], ["N", 0.6667, 0.6667, 0.1287], ["N", 0.8333, 1.0, 0.1287], ["N", 0.6667, 0.1667, 0.1287], ["N", 0.8333, 0.5, 0.1287], ["N", 0.0, 0.8333, 0.1287], ["N", 1.0, 0.3333, 0.1287], ["Ga", 0.1667, 0.6667, 0.1719], ["Ga", 0.3333, 1.0, 0.1719], ["Ga", 0.1667, 0.1667, 0.1719], ["Ga", 0.3333, 0.5, 0.1719], ["Ga", 0.5, 0.8333, 0.1719], ["Ga", 0.5, 0.3333, 0.1719], ["Ga", 0.6667, 0.6667, 0.1719], ["Ga", 0.8333, 1.0, 0.1719], ["Ga", 0.6667, 0.1667, 0.1719], ["Ga", 0.8333, 0.5, 0.1719], ["Ga", 0.0, 0.8333, 0.1719], ["Ga", 1.0, 0.3333, 0.1719], ["N", 0.0, 0.5, 0.1861], ["N", 0.1667, 0.8333, 0.1861], ["N", 0.0, 0.0, 0.1861], ["N", 0.1667, 0.3333, 0.1861], ["N", 0.3333, 0.6667, 0.1861], ["N", 0.3333, 0.1667, 0.1861], ["N", 0.5, 0.5, 0.1861], ["N", 0.6667, 0.8333, 0.1861], ["N", 0.5, 0.0, 0.1861], ["N", 0.6667, 0.3333, 0.1861], ["N", 0.8333, 0.6667, 0.1861], ["N", 0.8333, 0.1667, 0.1861], ["Ga", 0.0, 0.5, 0.2292], ["Ga", 0.1667, 0.8333, 0.2292], ["Ga", 0.0, 0.0, 0.2292], ["Ga", 0.1667, 0.3333, 0.2292], ["Ga", 0.3333, 0.6667, 0.2292], ["Ga", 0.3333, 0.1667, 0.2292], ["Ga", 0.5, 0.5, 0.2292], ["Ga", 0.6667, 0.8333, 0.2292], ["Ga", 0.5, 0.0, 0.2292], ["Ga", 0.6667, 0.3333, 0.2292], ["Ga", 0.8333, 0.6667, 0.2292], ["Ga", 0.8333, 0.1667, 0.2292], ["N", 0.1667, 0.6667, 0.2434], ["N", 0.3333, 1.0, 0.2434], ["N", 0.1667, 0.1667, 0.2434], ["N", 0.3333, 0.5, 0.2434], ["N", 0.5, 0.8333, 0.2434], ["N", 0.5, 0.3333, 0.2434], ["N", 0.6667, 0.6667, 0.2434], ["N", 0.8333, 1.0, 0.2434], ["N", 0.6667, 0.1667, 0.2434], ["N", 0.8333, 0.5, 0.2434], ["N", 0.0, 0.8333, 0.2434], ["N", 1.0, 0.3333, 0.2434], ["H", 0.3333, 1.0, 0.2659], ["H", 0.1667, 0.1667, 0.2659], ["H", 0.3333, 0.5, 0.2659], ["H", 0.5, 0.8333, 0.2659], ["H", 0.6667, 0.6667, 0.2659], ["H", 0.6667, 0.1667, 0.2659], ["H", 0.8333, 0.5, 0.2659], ["H", 0.0, 0.8333, 0.2659], ["H", 1.0, 0.3333, 0.2659], ["O", 0.6527, 0.3449, 0.9003], ["O", 0.807, 0.6446, 0.9593], ["Y", 0.8118, 0.2996, 0.6903], ["O", 0.1954, 0.7628, 0.9128], ["Y", 0.5809, 0.7964, 0.811], ["O", 0.7587, 0.9512, 0.8414], ["O", 0.6752, 0.3348, 0.9625], ["O", 0.2178, 0.4173, 0.7676], ["O", 0.7493, 0.9486, 0.78], ["O", 0.4705, 0.8735, 0.7817], ["O", 0.6812, 0.8781, 0.9013], ["Y", 0.0371, 0.7575, 0.8139], ["O", 0.2843, 0.015, 0.8533], ["O", 0.0401, 0.1564, 0.9083], ["Y", 0.1422, 0.4821, 0.8518], ["Y", 0.4672, 0.2048, 0.8721], ["O", 0.6513, 0.8123, 0.7153], ["Y", 0.8124, 0.3723, 0.8656], ["O", 0.4784, 0.4764, 0.6582], ["Y", 0.9148, 0.1151, 0.811], ["O", 0.3168, 0.6444, 0.6603], ["O", 0.1267, 0.8068, 0.7262], ["Lu", 0.4194, 0.5404, 0.7502], ["O", 0.8213, 0.6827, 0.7167], ["O", 0.4678, 0.346, 0.8365], ["O", 0.9825, 0.4689, 0.6604], ["Lu", 0.6294, 0.5027, 0.8057], ["O", 0.7418, 0.4603, 0.767], ["O", 0.9495, 0.8581, 0.9054], ["Lu", 0.1948, 0.5804, 0.9292], ["O", 0.3195, 0.1512, 0.7237], ["Lu", 0.8778, 0.4087, 0.7939], ["Y", 0.1099, 0.0604, 0.8698], ["Lu", 0.8319, 0.9987, 0.6872], ["O", 0.4537, 0.9417, 0.7227], ["O", 0.024, 0.4594, 0.8941], ["Y", 0.4445, 0.0292, 0.8092], ["Y", 0.9886, 0.7118, 0.9323], ["O", 0.9744, 0.8756, 0.8435], ["Y", 0.6478, 0.0159, 0.8708], ["O", 0.3365, 0.5898, 0.895], ["Y", 0.8648, 0.9662, 0.9341], ["O", 0.0533, 0.6049, 0.7804], ["O", 0.6189, 0.6037, 0.9009], ["Y", 0.6307, 0.4696, 0.9358], ["O", 0.5237, 0.0029, 0.9635], ["O", 0.3318, 0.2699, 0.8947], ["O", 0.8342, 0.6666, 0.6588], ["Lu", 0.1519, 0.5256, 0.6923], ["O", 0.5043, 0.9866, 0.6604], ["O", 0.6238, 0.1813, 0.845], ["O", 0.19, 0.8551, 0.662], ["Y", 0.4446, 0.4918, 0.8675], ["Y", 0.1351, 0.9942, 0.7533], ["Lu", 0.9715, 0.2909, 0.9246], ["O", 0.9386, 0.3324, 0.8327], ["O", 0.4978, 0.4634, 0.7175], ["Y", 0.7785, 0.7863, 0.8694], ["O", 0.4696, 0.8794, 0.842], ["O", 0.4692, 0.4909, 0.958], ["O", 0.8173, 0.5158, 0.8283], ["Y", 0.3283, 0.3103, 0.6894], ["O", 0.1329, 0.8327, 0.9643], ["O", 0.0048, 0.517, 0.9551], ["Y", 0.0108, 0.8305, 0.6863], ["O", 0.159, 0.3713, 0.956], ["Y", 0.6502, 0.1729, 0.9342], ["O", 0.6615, 0.8203, 0.6598], ["Y", 0.2805, 0.7803, 0.7544], ["O", 0.3417, 0.1669, 0.659], ["O", 0.9436, 0.7906, 0.7734], ["O", 0.1086, 0.2064, 0.8399], ["Y", 0.2939, 0.8349, 0.87], ["Lu", 0.9325, 0.6147, 0.7434], ["Y", 0.6523, 0.6298, 0.6858], ["O", 0.8112, 0.1363, 0.7183], ["O", 0.1384, 0.6722, 0.8442], ["Lu", 0.5438, 0.3056, 0.7444], ["O", 0.3549, 0.7084, 0.9587], ["Lu", 0.4044, 0.0594, 0.6907], ["O", 0.1512, 0.3379, 0.6995], ["Y", 0.4777, 0.8087, 0.6892], ["O", 0.9715, 0.4534, 0.7219], ["O", 0.5665, 0.1612, 0.773], ["Y", 0.2307, 0.2326, 0.9381], ["Y", 0.3319, 0.9404, 0.9431], ["O", 0.3264, 0.6478, 0.7234], ["O", 0.4489, 0.3755, 0.7762], ["O", 0.6855, 0.8293, 0.9616], ["Y", 0.0308, 0.258, 0.7435], ["O", 0.6018, 0.2525, 0.7016], ["O", 0.621, 0.6462, 0.8385], ["Y", 0.2673, 0.3145, 0.8041], ["O", 0.4683, 0.0238, 0.9016], ["O", 0.8284, 0.1566, 0.9573], ["Lu", 0.6506, 0.043, 0.7533], ["O", 0.3254, 0.507, 0.8303], ["O", 0.2372, 0.9222, 0.7873], ["Lu", 0.7854, 0.8134, 0.7511], ["O", 0.9885, 0.9893, 0.6601], ["O", 0.8313, 0.1571, 0.659], ["O", 0.8676, 0.227, 0.7756], ["O", 0.7912, 0.1957, 0.8975], ["O", 0.0818, 0.1364, 0.778], ["O", 0.9677, 0.9778, 0.7216], ["Y", 0.5274, 0.7037, 0.93], ["O", 0.0453, 0.0455, 0.9617], ["O", 0.6012, 0.6585, 0.7771], ["O", 0.3528, 0.1475, 0.9582]]}, "definitions": "The barrier for holes is the channel's valence edge less the insulator's, and that for electrons is the insulator's conduction edge less the channel's. By our own rule, the glass's valence edge passes over one filled level for every 20 anions, which in oxides usually puts it 0.2 to 0.7 eV under the highest, and with nitrogen can put it further. Its conduction edge passes over up to as many empty levels that are spread over fewer than ten atoms.", "run_times": ["r²SCAN and HSE06 on the channel's crystal (4 atoms): 11 s on 16 vCPUs (Intel Xeon).", "melt, quench and vibrations of the glass with PET-MAD, 6 runs (100 atoms): 2,260 to 3,544 s each on 4 vCPUs (AMD EPYC).", "r²SCAN relaxation of the glass in the DFT code, 6 runs (100 atoms): 144 to 1,182 s each on 16 vCPUs (AMD EPYC, Intel Xeon).", "levels of the glass in the DFT code, once with HSE06 and twice with dielectric-dependent PBE0, 6 runs (100 atoms): 409 to 919 s each on 16 vCPUs (AMD EPYC, Intel Xeon).", "melt and quench of the insulator on the channel with PET-MAD, 10 runs (277 atoms): 638 to 1,367 s each on 16 vCPUs (AMD EPYC, Intel Xeon).", "r²SCAN relaxation of the stack in the DFT code, 10 runs (367 atoms): 310 to 1,149 s each on 16 vCPUs (AMD EPYC, Intel Xeon)."]}